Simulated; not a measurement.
{"formula": "Bi2MgO6", "space_group": "P4_2/mnm", "property": "core-level shift in X-ray photoemission", "of": {"line": "O 1s", "reference": "IrO₂, in space group 136"}, "method": {"name": "r²SCAN without spin–orbit coupling, with a core electron taken out of one atom in a supercell of 72 atoms, and the valence electrons relaxed (ΔSCF). Our own script subtracts the reference crystal's result", "program": "VASP 6.6.1", "known_error": "In our tests on 16 lines of oxides with a gap, 11 shifts were 0.4 to 1.5 eV above the measured ones, by 1.1 on average, and the others, which were Ti's and those of the narrow-gap Bi₂O₂Se, were up to 0.8 below them."}, "notes": ["Counted from the valence band's top, as the known error's measurements of such crystals are too, a shift tells as much of that top as of the atom's charge. Counted from the Fermi level, as most spectra are, the line would lie higher by up to that top's real distance from the conduction band. The top is r²SCAN's, whose error differs between kinds of state, so a small shift between two crystals with unlike tops may be the functional's.", "The sites of O are numbered as the structure lists them, and a value without a site is the mean over its atoms.", "A positive shift is a higher binding energy than the reference's. The initial-state part is from the level's depth in the ground state, and the screening part is positive where the hole is screened less well than in the reference. Satellites, vibrations and surfaces are left out.", "The level's depth is from the crystal's own cell, and the screening part from two runs of the supercell with the same settings, with the hole and without. There the hole's atom is a species of its own, and the others may have softer PAW files.", "The reference was calculated at its measured structure.", "The remaining notes are on the crystal's structure and ground state.", "The ground state's two gaps alone don't show whether spin–orbit coupling has inverted the bands."], "caution": "Some of these results are doubtful; see the notes after them.", "values": {"binding_energy_from_the_valence_band_top_eV": 527.54, "binding_energy_shift_eV": -2.46, "initial_state_part_eV": -2.97, "screening_part_eV": 0.51, "binding_energy_from_the_valence_band_top_by_site_eV": {"O1": 527.52, "O2": 527.55}, "binding_energy_shift_by_site_eV": {"O1": -2.48, "O2": -2.45}, "initial_state_part_by_site_eV": {"O1": -2.94, "O2": -2.99}, "screening_part_by_site_eV": {"O1": 0.46, "O2": 0.53}, "counted_from": "the valence band's top", "reference_counted_from": "the Fermi level"}, "structure": {"cell": {"a": 4.843, "c": 9.762}, "sites": [["Bi", "4e", 0, 0, 0.333], ["Mg", "2a", 0, 0, 0], ["O", "4f", 0.3035, 0.3035, 0], ["O", "8j", 0.3075, 0.3075, 0.3344]], "relaxed_in": "r²SCAN", "starting_structure": "a calculated one from the Materials Project"}, "ground_state": {"method": "r²SCAN", "program": "our DFT code", "energy_above_hull_meV_per_atom": 14, "magnetic_order": "none"}, "notes_on_the_results": {"notes": ["The permittivity couldn't be calculated, so the supercell is left charged, with no correction for that. The energies may be too low by 0.1 to 0.3 eV.", "The remaining notes are on the crystal's structure and ground state.", "In r²SCAN, a gap as narrow as this crystal's is often half the real one, or less."]}, "run_times": {"this_property": ["VASP, r²SCAN ground state with its core levels, 2 runs: 61 s (6 atoms, 1,408 k-points) and 1.8 min (18 atoms, 192 k-points) on 16 vCPUs (AMD EPYC).", "VASP, r²SCAN ΔSCF core-level binding energy from a ground state and a core-hole run, 3 runs: from 6.5 min (72 atoms, 3×3×3 k-mesh) to 15 min (48 atoms, 75 k-points) on 16 vCPUs, summing to 31 min.", "Together these used 8.9 vCPU-hours.", "Its runs, timed or not, include those on its reference."]}}